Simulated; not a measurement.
{"formula": "Au4AtCl3", "space_group": "Cmm2", "property": "electric field gradients and quadrupole couplings", "method": {"name": "r²SCAN+rVV10", "program": "dft", "known_error": "These runs use's own PAW data, which differ from the ground state's."}, "notes": ["The gradients are for atoms at rest. Vzz is the tensor's principal value of largest size. A coupling is the size of eQVzz/h, for the isotope's tabulated quadrupole moment Q (Stone, IAEA, INDC(NDS)-0833, 2021). A site's number counts its element's sites in the structure's order.", "Spin–orbit coupling is left out, which can move the gradients at and beside Au and At. In our tests it moved some heavy elements' by next to nothing, and Bi's in Bi₂Se₃ by over half.", "We haven't compared a gradient at At with measurement, so the known error doesn't cover it.", "The remaining notes are on the crystal's structure and ground state.", "Nearly all the compounds of At from which the hull is built are copies of like elements' compounds, so a missing competing phase is likelier than usual.", "Spin–orbit coupling, left out unless a result names it, is strong in At. In our r²SCAN tests it raised four astatides' formation energies by 0.2 eV per At atom, lowered KAtF₄'s by as much, and narrowed the astatides' gaps by up to 0.9 eV.", "In our tests on compounds of Rh, Ir, Pd, Pt or Au with oxygen or a halogen, the gap in r²SCAN+rVV10 was typically 30 to 50% narrower than HSE06's, which may itself be too wide.", "With spin–orbit coupling a gap in r²SCAN+rVV10 is usually too narrow, so it needn't be nearer the real one than the gap without."], "caution": "Some of these results are doubtful; see the notes after them.", "values": {"sites": {"Au1": {"Vzz_1e21_V_per_m2": -25.1, "asymmetry": 0.28, "Vzz_axis": "towards a neighbouring Cl", "isotope": "197Au", "quadrupole_coupling_size_MHz": 332, "highest_NQR_line_MHz": 168}, "Au2": {"Vzz_1e21_V_per_m2": -26.5, "asymmetry": 0.5, "Vzz_axis": "towards a neighbouring Cl", "isotope": "197Au", "quadrupole_coupling_size_MHz": 351, "highest_NQR_line_MHz": 183}, "At": {"Vzz_1e21_V_per_m2": -140, "asymmetry": 0.92}, "Cl1": {"Vzz_1e21_V_per_m2": -19.8, "asymmetry": 0.31, "isotope": "35Cl", "quadrupole_coupling_size_MHz": 39.2, "highest_NQR_line_MHz": 19.9}, "Cl2": {"Vzz_1e21_V_per_m2": -17.3, "asymmetry": 0.51, "isotope": "35Cl", "quadrupole_coupling_size_MHz": 34.1, "highest_NQR_line_MHz": 17.8}, "Cl3": {"Vzz_1e21_V_per_m2": -18.3, "asymmetry": 0.37, "isotope": "35Cl", "quadrupole_coupling_size_MHz": 36.1, "highest_NQR_line_MHz": 18.5}}}, "structure": {"cell": {"a": 5.925, "b": 6.04, "c": 11.853}, "sites": [["Au", "4d", 0.2505, 0, 0], ["Au", "4e", 0, 0.2514, 0.4595], ["At", "2a", 0, 0, 0.8114], ["Cl", "2a", 0, 0, 0.3107], ["Cl", "2b", 0, 0.5, 0.1578], ["Cl", "2b", 0, 0.5, 0.611]], "relaxed_in": "r²SCAN+rVV10", "starting_structure": "a guess, made by putting other elements into another crystal's structure, with its cell estimated from like compounds, by learned potentials and a fit to DFT's volumes"}, "ground_state": {"method": "r²SCAN+rVV10", "program": "dft", "energy_above_hull_meV_per_atom": 50, "magnetic_order": "none"}, "notes_on_the_results": {"notes": ["By Löwdin's projections in the DFT code, Au1's d orbitals hold 9.76 electrons, and dxy + dx²−y² − (dxz + dyz)/2 − dz² is +0.16, with z along the axis of Vzz; Au2's d orbitals hold 9.71 electrons, and dxy + dx²−y² − (dxz + dyz)/2 − dz² is +0.22, with z along the axis of Vzz. These counts move charge from anions to cations, so they compare only between sites with like neighbours, and to about 0.03 electron. A positive imbalance makes Vzz more positive, but uneven p orbitals, which aren't counted, often outweigh it.", "The gradient at Au1 and Au2 is less sure than the known error says. Those of linear gold(I) were 11 to 38% too small, and those of square-planar gold(III) up to 1.9 mm/s off, most of all where the measured one is near zero.", "Where the asymmetry is near 1, Vzz's sign and axis say little."]}, "run_times": {"this_property": ["r²SCAN+rVV10 single point with electric field gradients (8 atoms, 216 k-points): 31 s on 4 vCPUs (Intel Xeon).", "r²SCAN+rVV10 single point (8 atoms, 216 k-points): 43 s on 4 vCPUs (Intel Xeon).", "Together these used 4.9 vCPU-minutes."]}}